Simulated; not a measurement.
{"formula": "Li2PbPuCl8", "space_group": "P-1", "property": "Bader charges", "method": {"name": "r²SCAN+U (U = 1 eV on Pu), with Bader's analysis of the density", "program": "our DFT code", "known_error": "In our tests on over 100 crystals, our DFT code's and VASP's mean charges of an element differed by 0.01 e in the median, and by about 0.3 e at most, in perchlorates, where our DFT code's match a calculation with all the electrons."}, "notes": ["Sites are numbered by element in the order of the structure's list, and are given only where an element's atoms differ by 0.05 e or more.", "A Bader charge is not an oxidation state: in a salt it's usually smaller, and in an alloy it also counts how the atoms share the space.", "Our own script averages the atoms' charges, and gives any maximum of the density on a bond between two like atoms of a non-metal or metalloid to those atoms.", "The values leave out spin–orbit coupling.", "The remaining notes are on the crystal's structure and ground state.", "r²SCAN+U can choose the wrong magnetic order, or give one to a crystal that really has none."], "caution": "The crystal's structure or ground state is in some doubt; see the notes after the results.", "structure": {"cell": {"a": 6.415, "b": 6.656, "c": 8.59, "alpha": 72.09, "beta": 89.29, "gamma": 79.52}, "sites": [["Li", "2i", 0.4586, 0.36, 0.1735], ["Pb", "1a", 0, 0, 0], ["Pu", "1b", 0, 0, 0.5], ["Cl", "2i", 0.1211, 0.2223, 0.672], ["Cl", "2i", 0.1103, 0.2469, 0.2129], ["Cl", "2i", 0.3681, 0.7536, 0.5625], ["Cl", "2i", 0.4074, 0.7329, 0.0545]], "relaxed_in": "r²SCAN+U (U = 1 eV on Pu)", "starting_structure": "a calculated one from the Alexandria database"}, "values": {"mean_charges_e": {"Li": 0.9, "Pb": 1.37, "Pu": 2.3, "Cl": -0.69}, "charges_of_unlike_sites_e": {"Cl1": -0.6, "Cl2": -0.69, "Cl3": -0.65, "Cl4": -0.8}, "mean_basin_volumes_Å3": {"Li": 3.8, "Pb": 25.0, "Pu": 18.2, "Cl": 35.6}}, "ground_state": {"method": "r²SCAN+U", "program": "our DFT code", "energy_above_hull_meV_per_atom": 30, "magnetic_order": "ferromagnetic", "kind_of_order_is_decided_in_this_method": false}, "notes_on_the_results": {"notes": ["The basins leave out 2% of the cell, where the density is under 0.001 electrons per bohr³.", "The remaining notes are on the crystal's structure and ground state.", "The ground state's moments on plutonium are the spins alone, without the orbital moments that spin–orbit coupling brings. The real moments on plutonium, and their order, may be quite different, or they may vanish.", "The magnetic order is undecided, since the lowest states are too close to rank with confidence.", "The gap depends on the order: in r²SCAN+U and on the same k-points, another state, with opposed spins and no net moment, has a gap that is 0.07 eV wider."]}, "run_times": {"this_property": ["Our DFT code, r²SCAN+U single point with Bader charges (12 atoms, 120 k-points, spin-polarised): 95 s on 16 vCPUs (Intel Xeon)."]}}